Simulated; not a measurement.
{"formula": "MgNiBr4", "space_group": "R-3m", "property": "magnetic ground state among collinear orders", "method": {"name": "r²SCAN+U+rVV10 (U = 2.4 eV on Ni)", "program": "dft", "known_error": "On oxides and halides with a U in our tests, it told rightly whether a magnet has a net moment or is an antiferromagnet in 158 of 184, missed measured ordered moments by 0.3 μB on average, and gave an order to 10 of 11 that really have none. Its competing phases and elements may have used any of our builds. Put on one zero, their energies agreed within 0.13 meV per atom in nine of ten, but about one magnetic run in fifty ended in another state."}, "notes": ["The moments are spins alone, and a site's is that within a sphere whose radius is about 0.4 of its atom's shortest bond.", "A label such as Br1 counts that element's sites, in the structure's order.", "In our tests on five chlorides and bromides, the gap in r²SCAN with a U was up to 1.5 eV too narrow."], "caution": "Some of these results are doubtful; see the notes after them.", "structure": {"cell": {"a": 3.737, "c": 37.242}, "sites": [["Mg", "3a", 0, 0, 0], ["Ni", "3b", 0, 0, 0.5], ["Br", "6c", 0, 0, 0.1289], ["Br", "6c", 0, 0, 0.2922]], "relaxed_in": "r²SCAN+U+rVV10 (U = 2.4 eV on Ni)", "starting_structure": "a calculated one, made by putting other elements into a structure from the Materials Project or the Crystallography Open Database and relaxing it with the learned potential PET-OMat"}, "values": {"magnetic_order": "ferromagnetic", "kind_of_order_is_decided_in_this_method": false, "net_moment_μB_per_formula_unit": 2.0, "magnetisation_T": 0.16, "site_moments_μB": {"Ni": 1.63, "Br1": 0.14}, "list_of_orders": [{"order": "spins opposed in none of the Ni–Ni pairs at 3.74 Å and all at 12.60 Å", "energy_meV_per_magnetic_atom": 0.0}, {"order": "spins opposed in none of the Ni–Ni pairs at 3.74 Å and half at 12.60 Å", "energy_meV_per_magnetic_atom": 0.0}, {"order": "parallel spins", "energy_meV_per_magnetic_atom": 0}, {"order": "spins opposed in 1/3 of the Ni–Ni pairs at 3.74 Å and 1/6 at 12.60 Å", "energy_meV_per_magnetic_atom": 3.2}]}, "ground_state": {"method": "r²SCAN+U+rVV10", "program": "dft", "energy_above_hull_meV_per_atom": 8}, "notes_on_the_results": {"notes": ["By their coarse meshes of k-points, the list's energies can be several meV off.", "The magnetic order is undecided, since the lowest states are too close to rank with confidence. One of them has opposed spins and no net moment, and the values are for another.", "This is the lowest state found from 11 collinear starts. The list's distances and energies, per Ni, are from rougher runs with fewer k-points, on the structure relaxed from parallel spins. With the full k-points, and relaxed only where that promised a gain, the best other state lies within 0.1 meV per Ni of it. The list leaves out further states, from +9.6 up."]}}